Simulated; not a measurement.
{"formula": "LiCaUF8", "space_group": "I-4", "property": "magnetic ordering temperature, exchange couplings and magnons", "method": {"name": "r²SCAN+U (U = 1 eV on uranium) fit to collinear orders' energies, with a classical Monte Carlo", "program": "The DFT code and UppASD 6.0.2", "known_error": "Our tests had too few crystals with such spins to give its error."}, "notes": ["These values belong to the calculated collinear order, which may well not be the real one, and another order would have others.", "The couplings are from the energies of collinear orders, with the relaxed crystal held. 6 runs were made, in cells of up to 22 atoms. The k-meshes have 36 to 40 points.", "The remaining notes are on the crystal's structure and ground state.", "The ground state's moments on uranium are the spins alone, without the orbital moments that spin–orbit coupling brings. The real moments on uranium, and their order, may be quite different, or they may vanish.", "In our tests on UO₂, CeO₂ and CeF₃, the gap in r²SCAN+U was about 1 to 3 eV too narrow (against the measured gaps in Chen and Kaltsoyannis, J. Phys. Chem. C 126, 11426, 2022; Lukens et al., Chemical Science, 2023; and Itoh et al., Journal of Luminescence, 2009).", "With spin–orbit coupling a gap in r²SCAN+U is usually too narrow, so it needn't be nearer the real one than the gap without.", "r²SCAN+U can choose the wrong magnetic order, or give one to a crystal that really has none."], "caution": "The crystal's structure or ground state is in some doubt; see the notes after the results.", "structure": {"cell": {"a": 5.246, "c": 10.842}, "sites": [["Li", "2a", 0, 0, 0], ["Ca", "2c", 0, 0.5, 0.25], ["U", "2b", 0, 0, 0.5], ["F", "8g", 0.1654, 0.2027, 0.6556], ["F", "8g", 0.1743, 0.722, 0.0738]], "relaxed_in": "r²SCAN+U (U = 1 eV on uranium)", "starting_structure": "a calculated one from the Materials Project"}, "values": {"curie_temperature_K": null}, "ground_state": {"method": "r²SCAN+U", "program": "dft", "energy_above_hull_meV_per_atom": 56, "magnetic_order": "ferromagnetic", "kind_of_order_is_decided_in_this_method": false}, "notes_on_the_results": {"notes": ["Because of the f moments of U, none of the figures below is given as a value.", "They are fitted to E = −Σ J e·e over pairs of unit vectors, so a positive J favours parallel spins. There are 3 couplings, out to 7.4 Å, which take in those of longer bonds. They have as many terms as there are energies, so nothing tests the fit. The spins are U 1.0 μB, by the orders' net moments. Spin–orbit coupling is left out, and the functional describes the f moments of U badly, so what follows may be far from the truth.", "No coupling reaches 0.01 meV, so its spins are as good as free, and there are no values.", "The remaining notes are on the crystal's structure and ground state.", "The magnetic order is undecided, since the lowest states are too close to rank with confidence."]}, "run_times": {"this_property": ["r²SCAN+U single point, 2 runs (22 atoms, 40 k-points, spin-polarised): 38 to 39 s each on 16 vCPUs (AMD EPYC).", "r²SCAN+U single point, 4 runs (22 atoms, 36 k-points, spin-polarised): 32 to 80 s each on 4 vCPUs (AMD EPYC), summing to 3.5 min.", "Together these used 34 vCPU-minutes."]}}